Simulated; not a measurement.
{"material": "amorphous SiO₂/largely crystalline HfO₂ with an oxide layer of 75% Tm and 25% Po", "family": "dipole layers between amorphous silica and largely crystalline hafnia", "design": {"dopant": "Po", "codopant": "Tm", "share": 75}, "added_cations_1e14_per_cm2": {"Po": 1.81, "Tm": 5.44}, "method": "Learned potentials made this structure. NEP89 quenched the two films, and PET-MAD relaxed them, and then, with every mass set to 25 u, melted the middle of the stack at 5000 K, held it at 3200 K for 4.5 ps, cooled it to 1400 K in 9 ps and then to 100 K, and relaxed it. r²SCAN in our DFT code at 500 eV (PAW, Γ point, dipole correction) then relaxed it for up to 12 steps, towards 0.12 eV/Å. Atoms tagged 0 stayed where the potentials put them, and those tagged 2 moved as one body. The undoped stacks' and crystalline oxides' values were calculated beforehand in our DFT code, with the same PAW files. A threshold shift is the vacuum step of a blank, which is the same stack with a layer of HfO₂, less this stack's. The learned potential is poor for open 4f shells, so it melted Lu in place of Tm, and only the DFT relaxation tells the two apart. There Tm is trivalent, with its 4f electrons held in the core, so their levels are left out of the gap.", "check_against_measurements": "This method missed its check: for six elements, differences between mean shifts were 0.32 V off, where 0.25 was allowed and predicting no change gives 0.44. That supports a large change's direction, and not its size. The other quantities are unchecked. No measured shift was compared for Po. No measured shift was compared for Tm.", "limits": "There is no silicon channel, gate metal or fixed charge, and the layer was put at the interface by hand. The potentials have no explicit long-range electrostatics. PET-MAD's energies favour large dipoles more than r²SCAN's do, so it probably exaggerates differences between layers. The slab's free faces can set its gap. The melt's height is fixed by an assumed volume for each oxide, which the added thickness mostly repeats.", "note": "This is one small glass. Its step scatters from glass to glass by 0.6 to 1.2 V, depending on the layer, so only the mean of many is a prediction. A state's shares are as our DFT code divides it among the atoms, and another division would give other shares.", "caution": "Some of these results are doubtful; see the notes after them.", "zero_of_the_shifts": "The blank only adds HfO₂ to HfO₂, which should shift nothing, yet its vacuum step lies 0.26 ± 0.05 V from that of the stack with no layer, for an unknown cause. So the zero of these shifts is unsure by about that much, and those from the blank were mostly more negative than the measured ones.", "threshold_shift_of_all_cells_V": {"mean": -0.529, "standard_error": 0.073, "cells": 125, "mean_from_the_stack_with_no_layer": -0.262}, "r2SCAN": {"vacuum_step_hafnia_less_silica_eV": -1.352, "slab_gap_eV": 3.78, "highest_filled_state_shares": {"Si": 0.01, "O": 0.94, "Hf": 0.03, "Po": 0.01, "Tm": 0.01}, "lowest_empty_state_shares": {"Si": 0.02, "O": 0.49, "Hf": 0.02, "Po": 0.43, "Tm": 0.04}, "threshold_shift_V": -0.176, "largest_force_left_eV_per_angstrom": 0.047, "dopants": {"Po": {"effective_coordination_number": 3.66, "oxygen_bond_angstrom": 2.071, "share_of_its_oxygens_on_Si": 0.43, "share_of_its_oxygens_on_Hf": 0.29}, "Tm": {"effective_coordination_number": 5.83, "oxygen_bond_angstrom": 2.256, "share_of_its_oxygens_on_Si": 0.46, "share_of_its_oxygens_on_Hf": 0.71}}, "Si_O_Si_bridges": 41, "oxygens_on_one_Si": 15, "O_O_bonds": 0}, "structure_from_the_learned_potentials": {"cell_angstrom": [10.5, 10.5, 29.0], "elements": "Si O O O O O O O O O Si O Si O O Si Si Si O O O O Si O O O O O Si O O Si O O O Si Si O O O O O O O O Si O Si O O Si Si Si O Si Si Si Si O O Si O O Si O O O Si O O Si O O O Hf Hf Hf O O Hf Hf O O O O Hf O O O Hf O O Hf O O O Hf O O Hf Hf Hf O Hf O O O O Hf O Hf O O O Hf Hf O O O O Hf O Hf O Hf O O O O Hf O O O O O O O Hf O O O O Hf Hf Po O Tm Po O O Tm Tm O O O Tm O O O Tm O Tm O O O", "tags": "101111111000101100001001001001001111110001001000101111111000110011000111211211111111222211121212121221211221222221112122212122121222112111211222111111111111111111111", "positions_angstrom": [[6.379, 4.59, 11.889], [1.604, 3.578, 8.603], [9.178, 1.32, 9.808], [0.59, 2.499, 10.852], [5.839, 4.727, 10.364], [8.045, 9.578, 9.668], [7.193, 0.5, 11.677], [3.91, 6.395, 10.753], [5.559, 9.277, 10.58], [5.848, 6.997, 8.966], [1.526, 3.075, 7.07], [8.261, 9.441, 5.338], [6.666, 1.498, 12.862], [1.726, 1.472, 7.004], [9.67, 8.893, 16.554], [10.172, 7.702, 15.577], [8.939, 3.014, 5.985], [4.393, 4.19, 7.012], [9.164, 0.213, 7.462], [5.529, 4.785, 5.953], [4.069, 0.912, 10.365], [5.599, 0.946, 6.167], [9.341, 0.075, 5.844], [8.915, 7.062, 14.786], [7.541, 5.536, 7.523], [2.897, 3.779, 6.406], [2.781, 0.742, 12.758], [0.413, 10.182, 5.582], [8.28, 0.438, 8.782], [2.57, 2.641, 16.397], [4.138, 5.215, 8.244], [7.196, 8.347, 5.971], [9.94, 6.779, 11.713], [7.629, 8.214, 11.806], [10.296, 0.382, 12.324], [10.413, 1.005, 10.848], [1.533, 9.086, 9.384], [7.721, 5.573, 12.063], [1.435, 9.415, 7.822], [3.192, 10.084, 5.934], [8.231, 4.339, 5.281], [6.899, 3.096, 12.199], [5.116, 2.912, 7.707], [6.744, 0.899, 8.497], [8.37, 6.693, 9.713], [7.1, 5.345, 5.963], [7.702, 2.66, 7.008], [7.386, 6.855, 8.467], [3.044, 9.018, 9.965], [7.171, 6.848, 5.283], [1.644, 3.582, 10.271], [4.855, 5.838, 9.606], [3.639, 1.673, 11.722], [0.534, 3.857, 15.105], [4.346, 9.945, 9.755], [8.398, 6.852, 11.314], [7.107, 9.545, 10.99], [1.708, 10.411, 6.566], [7.702, 8.119, 7.5], [9.097, 1.572, 5.193], [2.251, 1.087, 16.722], [2.331, 0.075, 15.48], [4.488, 10.1, 8.163], [6.295, 1.896, 7.305], [0.879, 7.624, 9.659], [0.872, 10.339, 10.162], [5.653, 8.899, 5.988], [4.717, 10.113, 6.554], [10.487, 3.394, 6.496], [3.012, 3.087, 11.116], [0.904, 6.695, 11.005], [1.286, 5.119, 10.74], [4.561, 6.115, 23.807], [1.006, 6.088, 20.109], [5.072, 6.12, 18.174], [6.0, 9.618, 22.28], [4.385, 0.259, 14.488], [3.485, 2.66, 19.494], [9.06, 7.572, 18.775], [7.496, 0.88, 19.618], [2.485, 7.862, 19.655], [3.659, 7.803, 17.869], [3.434, 0.699, 17.824], [6.471, 6.118, 20.048], [2.119, 6.117, 23.756], [0.749, 2.617, 22.275], [9.811, 9.617, 23.807], [4.885, 0.868, 21.989], [3.503, 9.627, 19.759], [1.969, 4.707, 16.104], [0.927, 9.814, 20.096], [10.134, 7.867, 21.992], [4.899, 9.594, 18.193], [4.886, 7.866, 21.993], [1.064, 4.395, 18.026], [10.135, 4.368, 21.991], [10.04, 9.533, 18.454], [2.119, 2.617, 23.748], [6.167, 0.786, 18.005], [8.665, 4.366, 23.384], [6.002, 2.617, 22.285], [7.373, 4.163, 19.679], [9.811, 6.116, 23.807], [7.407, 8.034, 19.757], [3.614, 6.085, 19.786], [4.885, 4.366, 21.993], [2.161, 0.865, 21.793], [8.807, 0.658, 17.934], [0.75, 6.118, 22.281], [2.119, 9.621, 23.753], [3.413, 4.364, 23.381], [7.37, 2.62, 23.763], [7.413, 4.362, 21.8], [7.477, 4.643, 15.161], [2.432, 4.349, 19.605], [10.406, 6.163, 18.389], [7.413, 0.872, 21.8], [1.01, 2.587, 20.086], [7.412, 7.867, 21.799], [4.56, 9.616, 23.804], [3.413, 0.865, 23.378], [6.081, 4.309, 18.144], [5.999, 6.116, 22.283], [8.844, 2.597, 16.193], [3.414, 7.865, 23.382], [7.37, 9.62, 23.753], [8.665, 9.687, 19.959], [2.163, 4.368, 21.794], [4.734, 9.521, 16.131], [8.664, 7.866, 23.383], [9.813, 2.615, 23.804], [10.134, 0.866, 21.989], [6.211, 2.54, 20.192], [8.976, 4.776, 18.565], [4.56, 2.614, 23.807], [7.828, 1.81, 14.046], [6.186, 7.97, 18.188], [2.283, 0.923, 19.689], [7.37, 6.118, 23.755], [0.41, 6.386, 16.388], [0.998, 0.895, 17.818], [2.162, 7.866, 21.798], [0.75, 9.617, 22.279], [8.665, 0.866, 23.383], [9.078, 3.512, 14.394], [1.079, 8.02, 18.273], [9.985, 2.677, 18.138], [6.822, 6.454, 14.618], [6.143, 9.672, 20.119], [3.613, 8.751, 13.784], [1.408, 9.573, 13.013], [3.626, 6.749, 12.832], [8.66, 2.542, 19.735], [4.952, 1.735, 12.755], [6.295, 0.096, 13.999], [2.925, 8.152, 15.768], [3.552, 4.75, 17.597], [5.189, 1.74, 15.717], [5.41, 5.33, 13.017], [7.232, 0.969, 15.992], [2.866, 6.083, 14.92], [4.673, 2.702, 17.613], [1.772, 7.508, 12.107], [0.897, 8.337, 14.712], [5.528, 6.376, 16.156]]}, "structure_after_r2SCAN": {"cell_angstrom": [10.5, 10.5, 29.0], "elements": "Si O O O O O O O O O Si O Si O O Si Si Si O O O O Si O O O O O Si O O Si O O O Si Si O O O O O O O O Si O Si O O Si Si Si O Si Si Si Si O O Si O O Si O O O Si O O Si O O O Hf Hf Hf O O Hf Hf O O O O Hf O O O Hf O O Hf O O O Hf O O Hf Hf Hf O Hf O O O O Hf O Hf O O O Hf Hf O O O O Hf O Hf O Hf O O O O Hf O O O O O O O Hf O O O O Hf Hf Po O Tm Po O O Tm Tm O O O Tm O O O Tm O Tm O O O", "tags": "101111111000101100001001001001001111110001001000101111111000110011000111211211111111222211121212121221211221222221112122212122121222112111211222111111111111111111111", "positions_angstrom": [[6.234, 4.681, 11.86], [1.604, 3.578, 8.603], [9.155, 1.396, 9.743], [0.572, 2.57, 10.812], [5.743, 4.739, 10.328], [8.043, 9.592, 9.67], [7.148, 0.6, 11.56], [3.821, 6.476, 10.645], [5.479, 9.369, 10.582], [5.848, 6.997, 8.966], [1.526, 3.075, 7.07], [8.261, 9.441, 5.338], [6.603, 1.568, 12.756], [1.726, 1.472, 7.004], [9.276, 9.191, 16.213], [9.817, 7.999, 15.242], [8.939, 3.014, 5.985], [4.393, 4.19, 7.012], [9.164, 0.213, 7.462], [5.529, 4.785, 5.953], [3.935, 1.007, 10.218], [5.599, 0.946, 6.167], [9.341, 0.075, 5.844], [8.551, 7.461, 14.397], [7.541, 5.536, 7.523], [2.897, 3.779, 6.406], [2.682, 0.963, 12.608], [0.413, 10.182, 5.582], [8.28, 0.438, 8.782], [2.283, 2.892, 16.038], [4.138, 5.215, 8.244], [7.196, 8.347, 5.971], [9.835, 6.79, 11.734], [7.527, 8.287, 11.774], [10.148, 0.567, 12.295], [10.348, 1.112, 10.815], [1.457, 9.119, 9.389], [7.544, 5.695, 12.058], [1.435, 9.415, 7.822], [3.192, 10.084, 5.934], [8.231, 4.339, 5.281], [6.836, 3.231, 12.214], [5.116, 2.912, 7.707], [6.744, 0.899, 8.497], [8.35, 6.715, 9.723], [7.1, 5.345, 5.963], [7.702, 2.66, 7.008], [7.386, 6.855, 8.467], [2.963, 9.079, 9.987], [7.171, 6.848, 5.283], [1.593, 3.678, 10.237], [4.811, 5.876, 9.572], [3.579, 1.822, 11.56], [0.227, 4.044, 14.718], [4.262, 10.002, 9.736], [8.304, 6.922, 11.318], [7.042, 9.618, 10.946], [1.708, 10.411, 6.566], [7.702, 8.119, 7.5], [9.097, 1.572, 5.193], [1.924, 1.345, 16.376], [2.049, 0.305, 15.163], [4.488, 10.1, 8.163], [6.295, 1.896, 7.305], [0.732, 7.682, 9.604], [0.789, 10.345, 10.231], [5.653, 8.899, 5.988], [4.717, 10.113, 6.554], [10.487, 3.394, 6.496], [2.992, 3.258, 11.024], [0.76, 6.76, 10.952], [1.177, 5.199, 10.685], [4.124, 6.41, 23.444], [0.607, 6.39, 19.741], [4.703, 6.405, 17.848], [5.562, 9.913, 21.918], [4.192, 0.483, 14.268], [3.069, 2.94, 19.154], [8.704, 7.858, 18.443], [7.114, 1.168, 19.307], [2.078, 8.15, 19.316], [3.317, 8.094, 17.617], [3.089, 0.974, 17.5], [6.06, 6.406, 19.689], [1.682, 6.412, 23.393], [0.312, 2.912, 21.912], [9.374, 9.912, 23.444], [4.448, 1.163, 21.626], [3.09, 9.929, 19.457], [1.612, 4.916, 15.777], [0.521, 10.079, 19.731], [9.697, 8.162, 21.63], [4.539, 9.886, 17.927], [4.449, 8.161, 21.631], [0.685, 4.67, 17.666], [9.698, 4.663, 21.628], [9.658, 9.788, 18.124], [1.682, 2.912, 23.386], [5.808, 1.07, 17.714], [8.228, 4.66, 23.021], [5.565, 2.912, 21.923], [6.97, 4.453, 19.333], [9.374, 6.411, 23.444], [7.034, 8.311, 19.405], [3.219, 6.368, 19.479], [4.448, 4.66, 21.63], [1.724, 1.159, 21.431], [8.463, 0.944, 17.638], [0.313, 6.413, 21.918], [1.682, 9.915, 23.391], [2.976, 4.659, 23.018], [6.933, 2.914, 23.4], [6.976, 4.657, 21.437], [7.266, 5.026, 15.055], [2.057, 4.653, 19.256], [10.013, 6.434, 18.017], [6.976, 1.167, 21.437], [0.588, 2.866, 19.731], [6.975, 8.161, 21.436], [4.123, 9.911, 23.442], [2.976, 1.16, 23.016], [5.724, 4.609, 17.773], [5.562, 6.41, 21.92], [8.496, 2.932, 16.003], [2.977, 8.16, 23.02], [6.933, 9.915, 23.391], [8.268, 9.961, 19.624], [1.726, 4.663, 21.432], [4.418, 9.774, 15.894], [8.227, 8.161, 23.02], [9.376, 2.91, 23.441], [9.697, 1.161, 21.626], [5.78, 2.837, 19.815], [8.609, 5.06, 18.29], [4.123, 2.909, 23.445], [7.831, 1.851, 13.872], [5.845, 8.267, 17.836], [1.898, 1.211, 19.336], [6.933, 6.413, 23.393], [-0.049, 6.622, 16.022], [0.655, 1.197, 17.448], [1.725, 8.161, 21.436], [0.313, 9.912, 21.916], [8.228, 1.161, 23.021], [8.748, 3.767, 14.191], [0.733, 8.298, 17.859], [9.634, 2.969, 17.897], [6.522, 6.729, 14.4], [5.744, 9.944, 19.782], [3.415, 8.932, 13.576], [1.285, 9.768, 12.812], [3.476, 6.906, 12.701], [8.244, 2.83, 19.439], [4.907, 1.847, 12.531], [6.143, 0.242, 13.871], [2.624, 8.385, 15.537], [3.176, 5.02, 17.303], [4.967, 1.993, 15.424], [5.213, 5.408, 12.931], [7.061, 1.159, 15.8], [2.536, 6.306, 14.672], [4.348, 2.96, 17.292], [1.635, 7.623, 11.992], [0.616, 8.589, 14.472], [5.108, 6.7, 15.844]]}, "notes_on_the_results": {"known_limit": "Where our DFT code holds a lanthanide's 4f shell in the core, it uses pslibrary's PAW files with an added f projector. That projector was set by agreement with VASP, so a repeat in VASP isn't wholly independent. "}, "run_times": ["melt and quench of 2 cells with the learned potential PET-MAD, 64 runs (165 atoms): 2,279 to 7,648 s each on 4 vCPUs (AMD EPYC, Intel Xeon).", "r²SCAN relaxation in our DFT code, 127 runs (165 atoms): 363 to 1,879 s each on 16 vCPUs (AMD EPYC, Intel Xeon).", "HSE06 single point in our DFT code, 4 runs (165 atoms): 775 to 1,304 s each on 16 vCPUs (AMD EPYC, Intel Xeon)."]}